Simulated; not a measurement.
{"formula": "CrNi2", "space_group": "Cmcm", "property": "altermagnetism and spin splitting", "method": {"name": "r²SCAN", "program": "dft", "known_error": "Its classing of a given order agreed with a second analysis for all 137 antiferromagnets in our tests, so it is as sure as the calculated order and structure."}, "notes": ["The remaining notes are on the crystal's structure and ground state.", "r²SCAN puts the magnetic metals Cr, Fe and Co too low in energy beside many of their compounds, so one that has been made can seem unstable, most of all where that element is among its competing phases.", "r²SCAN can give a metal moments that are too large, or that the real one lacks, and can choose the wrong order."], "caution": "The crystal's structure or ground state is in some doubt; see the notes after the results.", "values": {"is_altermagnet": false, "largest_spin_moment_within_a_sphere_μB": 2.34}, "structure": {"cell": {"a": 2.491, "b": 13.167, "c": 4.059}, "sites": [["Cr", "4c", 0, 0.1138, 0.25], ["Ni", "4c", 0, 0.4477, 0.25], ["Ni", "4c", 0, 0.78, 0.25]], "relaxed_in": "r²SCAN", "starting_structure": "a calculated one from the Alexandria database"}, "ground_state": {"method": "r²SCAN", "program": "dft", "energy_above_hull_meV_per_atom": 38, "magnetic_order": "antiferromagnetic"}, "notes_on_the_results": {"notes": ["In the calculated order, spins are opposed in all of the Cr–Cr pairs at 2.49 Å. The real crystal's pattern can be another.", "It isn't an altermagnet, since a translation takes one spin's atoms to the other's, which makes the two spins' bands the same at every k-point. None of the orders that were searched is one.", "The remaining notes are on the crystal's structure and ground state.", "Another structure of this formula, one from the Materials Project in space group Immm, lies 26 meV per atom below the crystal.", "In its magnetic order, a distortion shifts atoms by up to 0.01 Å, which is averaged out in the structure that is given."]}}